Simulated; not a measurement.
{"formula": "Ti2RhPt9", "space_group": "P4/mmm", "property": "magnetic ground state among collinear orders", "method": {"name": "r²SCAN", "program": "dft", "known_error": "On metals with no moment on V to Ni or in an f shell in our tests, it told rightly whether a magnet has a net moment or is an antiferromagnet in 4 of 7, gave moments to 7 of 18 that have no magnetic order, and made weak magnets' moments several times too large. Its competing phases and elements may have used any of our builds. Put on one zero, their energies agreed within 0.13 meV per atom in nine of ten, but about one magnetic run in fifty ended in another state."}, "notes": ["The moments are spins alone, and a site's is that within a sphere whose radius is about 0.4 of its atom's shortest bond.", "The values with spin–orbit coupling rest on a further run, with no atom moved and the spins started along c. All the others leave it out.", "The magnetic orders were compared without spin–orbit coupling, which is strong on Rh, and can change which is lowest."], "caution": "Some of these results are doubtful; see the notes after them.", "structure": {"cell": {"a": 3.916, "c": 11.755}, "sites": [["Ti", "2g", 0, 0, 0.3282], ["Rh", "1a", 0, 0, 0], ["Pt", "1c", 0.5, 0.5, 0], ["Pt", "2e", 0, 0.5, 0.5], ["Pt", "2h", 0.5, 0.5, 0.3352], ["Pt", "4i", 0, 0.5, 0.1712]], "relaxed_in": "r²SCAN", "starting_structure": "a calculated one from the Alexandria database"}, "values": {"magnetic_order": "antiferromagnetic", "kind_of_order_is_decided_in_this_method": true, "net_moment_μB_per_formula_unit": 0.0, "site_moments_μB": {"Rh": [0.72, -0.72]}, "with_spin_orbit": {"sizes_of_spin_moments_μB": {"Rh": 0.49}}, "without_it_on_the_same_k_points": {"sizes_of_spin_moments_μB": {"Rh": 0.76}}, "list_of_orders": [{"order": "the ground state's order (spins opposed in half of the Rh–Rh pairs at 3.92 Å and none at 11.74 Å)", "energy_meV_per_magnetic_atom": -22}, {"order": "spins opposed in half of the Rh–Rh pairs at 3.92 Å and all at 11.74 Å", "energy_meV_per_magnetic_atom": -21}, {"order": "no moments", "energy_meV_per_magnetic_atom": 0}]}, "ground_state": {"method": "r²SCAN", "program": "dft", "energy_above_hull_meV_per_atom": 31}, "notes_on_the_results": {"notes": ["By their coarse meshes of k-points, the list's energies can be several meV off.", "Spins are opposed in half of the Rh–Rh pairs at 3.92 Å and in all at 5.54 Å. The spins form alternating (100) layers, 3.9 Å apart. Only some starts reach its moments, and DFT often gives such a metal moments that the real one lacks, so this one's may not be real.", "This is the lowest state found from nine collinear starts. The list's distances and energies, per Rh, are from rougher runs with fewer k-points, on the structure relaxed from parallel spins. With the two compared states relaxed and with the full k-points, this state lies 7.6 meV per Rh below the state without moments."]}}